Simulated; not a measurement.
{"formula": "Sr3GeO", "space_group": "Pnma", "property": "pair of antisites", "of": {"defect": "Ge and Sr on each other's sites", "charge": 0}, "method": {"name": "r²SCAN+rVV10 supercell, relaxed in a fixed cell", "program": "dft", "known_error": "It wasn't checked against measurement; in seven tests a larger cell changed it by up to 0.34 eV, and may change it by more where the two atoms aren't neighbours or leave their sites."}, "notes": ["Two nearby atoms of unlike elements, from among Ge and Sr, were exchanged in a supercell of 60 atoms that repeats every 10.1 Å, and all atoms were relaxed in the fixed cell.", "Only the neutral defect was calculated, though in a crystal with a gap a charged one may cost less.", "An element's sites are numbered in the order in which the structure lists them."], "caution": "The crystal's structure or ground state is in some doubt; see the notes after the results.", "structure": {"cell": {"a": 7.109, "b": 10.06, "c": 7.109}, "sites": [["Sr", "4c", 0.0073, 0.25, 0.0575], ["Sr", "8d", 0.2234, 0.0297, 0.7231], ["Ge", "4c", 0.4805, 0.25, -0.0046], ["O", "4a", 0, 0, 0]], "relaxed_in": "r²SCAN+rVV10", "starting_structure": "a measured one from the Crystallography Open Database"}, "values": {"energy_to_exchange_two_nearby_atoms_eV": 6.95}, "ground_state": {"method": "r²SCAN+rVV10", "program": "dft", "energy_above_hull_meV_per_atom": 0, "magnetic_order": "none"}, "notes_on_the_results": {"notes": ["The cheapest pair that stays exchanged is Ge–Sr1 (3.18 Å), whose exchange takes 6.95 eV.", "The mean distance to the atoms that were nearest to each site goes from 3.38 to 3.71 Å with Sr on Ge's site and from 2.55 to 2.79 Å with Ge on Sr1's site. The distances that shorten by 0.4 Å or more, to under 3.6 Å, are 2 Ge–Sr from 3.61 to 3.10 Å, 1 Ge–Sr from 3.77 to 3.33 Å, 2 Ge–Sr from 4.04 to 3.45 Å and 1 Ge–O from 2.55 to 2.12 Å. Besides, 1 Ge and 1 Sr move by 0.7 Å.", "The crystal's gap in r²SCAN+rVV10 is 0.54 eV, and the swap leaves 2.0 electrons in it, about 0.2 eV above the valence band.", "A learned potential (PET-OMat) finds that Ge–Sr1 (3.18 Å) goes back, so DFT started that pair from the undistorted crystal. Ge–Sr2 (3.21 Å), Ge–Sr1 (3.39 Å), Ge–Sr2 (3.46 Å), Ge–Sr2 (3.56 Å) and Ge–Sr2 (4.04 Å) don't count, since on relaxing one of the two atoms goes back to its own site.", "The remaining notes are on the crystal's structure and ground state.", "At its size, the gap in r²SCAN+rVV10 is typically 20 to 40% too narrow, by our tests, and can be under half the real one."]}, "run_times": {"this_property": ["The learned potential PET-OMat, relaxations of a supercell with an antisite pair, 2 runs (60 atoms): 45 s (5 defect positions) and 61 s (1 defect position) on 16 vCPUs (AMD EPYC).", "r²SCAN+rVV10 relaxation in a fixed cell, 7 runs (60 atoms, 8 k-points): from 15 min (14 steps) to 37 min (40 steps) on 16 vCPUs, summing to 3.1 h.", "r²SCAN+rVV10 single point, 14 runs: from 22 s (20 atoms, 108 k-points) to 19 min (60 atoms, 8 k-points, spin-polarised) on 16 vCPUs, summing to 1.7 h.", "r²SCAN+rVV10 single point (20 atoms, 24 k-points): 23 s on 4 vCPUs (AMD EPYC).", "Together these used 77 vCPU-hours.", "Its runs, timed or not, include those on the perfect crystal."]}}